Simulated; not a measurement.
{"formula": "CaAg3Zn", "space_group": "I4mm", "property": "electric field gradients and quadrupole couplings", "method": {"name": "r²SCAN", "program": "dft", "known_error": "In our tests on 74 crystals, 83 quadrupole couplings of various elements lay typically 10% from the measured ones, and within 25% four times in five, though small ones can be far off."}, "notes": ["The gradients are for atoms at rest. Vzz is the tensor's principal value of largest size. A coupling is the size of eQVzz/h, for the isotope's tabulated quadrupole moment Q (Stone, IAEA, INDC(NDS)-0833, 2021). A site's number counts its element's sites in the structure's order."], "caution": "Some of these results are doubtful; see the notes after them.", "structure": {"cell": {"a": 4.176, "c": 11.923}, "sites": [["Ca", "2a", 0, 0, 0], ["Ag", "2a", 0, 0, 0.3976], ["Ag", "4b", 0, 0.5, 0.2418], ["Zn", "2a", 0, 0, 0.6091]], "relaxed_in": "r²SCAN", "starting_structure": "a calculated one from the Alexandria database"}, "values": {"sites": {"Ca": {"Vzz_1e21_V_per_m2": 1.11, "asymmetry": 0.0, "isotope": "43Ca", "quadrupole_coupling_size_MHz": 1.09, "highest_NQR_line_MHz": 0.234}, "Ag1": {"Vzz_1e21_V_per_m2": -7.72, "asymmetry": 0.0}, "Ag2": {"Vzz_1e21_V_per_m2": -1.23, "asymmetry": 0.43}, "Zn": {"Vzz_1e21_V_per_m2": -3.74, "asymmetry": 0.0, "Vzz_axis": "along c (towards a neighbouring Ag)", "isotope": "67Zn", "quadrupole_coupling_size_MHz": 11.0, "highest_NQR_line_MHz": 3.31}}}, "ground_state": {"method": "r²SCAN", "program": "dft", "energy_above_hull_meV_per_atom": 65, "magnetic_order": "none"}, "notes_on_the_results": {"notes": ["At Ca, Ag1 and Ag2, a coarser mesh of k-points may change the gradient by up to a quarter, or by 0.04 × 10²¹ V/m² where it is small."]}, "run_times": {"this_property": ["r²SCAN single point with electric field gradients, 2 runs (5 atoms): 25 s (1,944 k-points) and 98 s (4,000 k-points) on 4 vCPUs (Intel Xeon)."]}}